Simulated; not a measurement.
{"formula": "Y3Cu2Zn", "space_group": "P4/mmm", "property": "plasma frequency and Fermi velocity", "method": {"name": "r²SCAN", "program": "The DFT code and BoltzTraP2 26.3.1", "known_error": "In our tests on 28 metals, its plasma frequencies missed the measured ones by 13% in the median and were mostly too high, most of all in the magnets Fe and FeSn, at 1.7 and 2.6 times the measured."}, "notes": ["BoltzTraP2 interpolated the bands from 385 irreducible k-points. The sums over the Fermi surface are at 300 K, without spin–orbit coupling. The plasma frequency is Drude's, unscreened. All electrons are taken to have one mean free path λ, which isn't calculated. Correlations that make electrons heavier are left out."], "structure": {"cell": {"a": 3.492, "c": 10.508}, "sites": [["Y", "1a", 0, 0, 0], ["Y", "2g", 0, 0, 0.3273], ["Cu", "2h", 0.5, 0.5, 0.1664], ["Zn", "1d", 0.5, 0.5, 0.5]], "relaxed_in": "r²SCAN", "starting_structure": "a calculated one from the Alexandria database"}, "values": {"plasma_frequency_eV": 4.26, "rms_fermi_velocity_1e5_m_per_s": 5.01, "resistivity_times_mean_free_path_1e-16_ohm_m2": 13.9, "lowest_plasma_frequency_eV": 3.95, "highest_plasma_frequency_eV": 4.4, "resistivity_times_mean_free_path_along_best_axis_1e-16_ohm_m2": 13.1, "resistivity_times_mean_free_path_along_worst_axis_1e-16_ohm_m2": 16.0}, "ground_state": {"method": "r²SCAN", "program": "dft", "energy_above_hull_meV_per_atom": 13, "magnetic_order": "none"}, "notes_on_the_results": {"notes": ["The plasma frequency is 4.40 eV in the ab plane and 3.95 along c, with a root mean square of 4.26. On their own k-mesh, these sums have 0.59 states per eV and atom at the Fermi level.", "The resistivity times λ is 13.1 × 10⁻¹⁶ Ω m² in the ab plane and 16.0 along c, with a harmonic mean of 13.9."]}, "run_times": {"this_property": ["r²SCAN single point with band energies, 2 runs (6 atoms, 384 k-points): 14 s (bands at 72 k-points) and 14 s (bands at 164 k-points) on 4 vCPUs (AMD EPYC).", "r²SCAN single point with band energies, 3 runs (6 atoms, 384 k-points): from 8 s (bands at 385 k-points) to 12 s (bands at 320 k-points) on 16 vCPUs (AMD EPYC), summing to 28 s.", "BoltzTraP2, band interpolation and Boltzmann transport, 3 runs (6 atoms, 5 bands): from 5 s (72 irreducible k-points) to 6 s (385 irreducible k-points) on 4 vCPUs (AMD EPYC), summing to 17 s.", "Together these used 10 vCPU-minutes."]}}